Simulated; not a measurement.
{"formula": "FrBi2Cl7", "space_group": "Cmmm", "property": "refractive index and optical absorption", "method": {"name": "r²SCAN with spin–orbit coupling, by independent particles, with the shift that would give HSE06's gap without the coupling, and without excitons, local fields or phonons", "program": "dft", "known_error": "In our tests it missed 15 measured gaps of compounds of Tl, Pb or Bi by 0.4 eV on average, mostly too low, and eight refractive indices were 4% too high."}, "notes": ["Each transition is smeared by 0.1 eV, which limits how well an onset is placed.", "The remaining notes are on the crystal's structure and ground state.", "Nearly all the compounds of Fr from which the hull is built are copies of like elements' compounds, so a missing competing phase is likelier than usual.", "Without spin–orbit coupling, the gap in r²SCAN+rVV10 of a compound of Pb, Bi or Po can be far wider than the real one, as it is in PbTe and Bi₂Te₃.", "With spin–orbit coupling a gap in r²SCAN+rVV10 is usually too narrow, so it needn't be nearer the real one than the gap without."], "caution": "Some of these results are doubtful; see the notes after them.", "structure": {"cell": {"a": 8.625, "b": 13.875, "c": 5.406}, "sites": [["Fr", "2a", 0, 0, 0], ["Bi", "4j", 0, 0.3003, 0.5], ["Cl", "2c", 0.5, 0, 0.5], ["Cl", "4i", 0, 0.2856, 0], ["Cl", "8q", 0.188, 0.138, 0.5]], "relaxed_in": "r²SCAN+rVV10", "starting_structure": "a guess, made by putting other elements into another crystal's structure, with its cell estimated from like compounds, by learned potentials and a fit to DFT's volumes"}, "values": {"refractive_index_at_long_wavelengths": 2.21, "electronic_permittivity": 4.87, "refractive_index_at_589_nm": 2.68, "refractive_index_at_589_nm_by_polarisation": {"along a": 2.35, "along b": 2.52, "along c": 3.12}, "birefringence_at_long_wavelengths": 0.169, "birefringence_at_589_nm": 0.769, "abbe_number": null, "onset_of_direct_absorption_at_1_per_μm_eV": 2.09, "onset_above_band_gap_eV": 0.09, "onset_of_direct_absorption_at_10_per_μm_eV": 2.3, "direct_absorption_at_589_nm_per_μm": 2.0, "efficiency_of_an_ideal_solar_cell_0.5_μm_thick_by_direct_absorption_percent": 19.6}, "ground_state": {"method": "r²SCAN+rVV10", "program": "dft", "energy_above_hull_meV_per_atom": 35, "magnetic_order": "none"}, "notes_on_the_results": {"notes": ["Every transition is moved up by 0.43 eV, which without the coupling would make the least direct gap 2.88 eV, as in HSE06. The coupling narrows r²SCAN's least direct gap by 0.79 eV, to 1.66 eV, which the shift makes 2.09 eV. It narrows r²SCAN's band gap by 0.57 eV, and the same change turns the 2.57 eV in HSE06 into 2.00 eV.", "The absorption at 589 nm is rough: near that height above the edge, a sum on this k-mesh without the coupling is up to 80% off the converged absorption. The absorption that is given below without the coupling is the converged one.", "Some polarisation reaches 1 per μm at 2.09 eV, and at 2.17 eV all of them do, a spread of 0.08 eV. By axis, it is first reached at 2.17 eV along a, 2.12 eV along b and 2.09 eV along c.", "Up to 9 eV, the mean ε₂, smoothed by 0.1 eV, has peaks of 2.8 at 2.4 eV and 5.2 at 4.5 eV.", "Light of 589 nm lies above the direct gap, so the index there is the real part of a complex one, which we haven't tested and which can change fast with the wavelength. The mean index doesn't rise from 656 nm to 486, where it is 2.48 and 2.37, so it has no Abbe number.", "Sunlight (AM1.5G) offers 14.6 mA/cm² above the band gap of 2.00 eV, of which a film 500 nm thick on a mirror, with no reflection at its front, absorbs 12.5 by direct transitions. With only the radiative loss of a perfect absorber with that gap, a film's efficiency would be 19.6%.", "Without the coupling, by the same functional and shift, absorption would reach 1 per μm at 2.88 eV, which is 0.31 eV above its band gap of 2.57 eV; the spread between polarisations would be 0.66 eV; the index at 589 nm would be 2.24; the Abbe number would be 8.2; a film's efficiency would be 5.3%."]}, "run_times": {"this_property": ["r²SCAN single point, 2 runs (10 atoms): 11 s (32 k-points) and 20 s (120 k-points) on 4 vCPUs (Intel Xeon).", "r²SCAN single point with band energies, 2 runs (10 atoms, 32 k-points): 13 s (bands at 27 k-points) and 26 s (bands at 60 k-points) on 4 vCPUs (Intel Xeon).", "HSE06 single point with band energies (10 atoms, 45 k-points, bands at 5 k-points): 30 s on 16 vCPUs (Intel Xeon).", "r²SCAN+SOC single point with band energies (10 atoms, 32 k-points, with a search for the band edges over many further k-points): 4.1 min on 16 vCPUs (Intel Xeon).", "r²SCAN+SOC single point with independent-particle optics (10 atoms, 90 k-points, 2,430-point k-mesh for the optics, 114 empty bands): 32 min on 32 vCPUs (Intel Xeon).", "r²SCAN single point with independent-particle optics (10 atoms, 90 k-points, 2,430-point k-mesh for the optics, 57 empty bands): 4.0 min on 16 vCPUs (Intel Xeon).", "r²SCAN single point with independent-particle optics (10 atoms, 48 k-points, 57 empty bands, k·p interpolation between the k-points): 4.5 min on 4 vCPUs (Intel Xeon).", "Together these used 19 vCPU-hours."]}}